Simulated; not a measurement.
{"formula": "C8H12Br2O", "space_group": "P-1", "property": "spin–orbit splittings at the band edges", "method": {"name": "r²SCAN with spin–orbit coupling", "program": "dft", "known_error": "In our tests on 11 semiconductors with no atom heavier than tellurium, r²SCAN's split-off energies were typically 5% under the measured ones (in Carrier and Wei, arXiv:cond-mat/0403409), while its gaps are usually too narrow, and its spin splittings have had only one test against measurement (Sakano et al., arXiv:1205.3005)."}, "notes": ["The bands, and so the gap, were made self-consistent with spin–orbit coupling, with no atom moved.", "The crystal has an inversion, which with time reversal keeps every level twofold, so no band's spins are split.", "Coordinates of k are in the reciprocal axes of the conventional cell.", "The remaining notes are on the crystal's structure and ground state.", "In a crystal of molecules, the gap in r²SCAN+rVV10 was typically 35 to 45% narrower than by G₀W₀ in our tests."], "values": {"r²SCAN_gap_without_the_coupling_eV": 4.75, "r²SCAN_gap_with_the_coupling_eV": 4.74, "valence_top_at": "near k = (0.27, 0.23, 0.29)", "conduction_bottom_at": "near k = (0, 0.42, −0.21)", "valence_spin_splitting_meV": 0, "valence_spin_splitting_coefficient_α_eV_Å": 0, "conduction_spin_splitting_meV": 0, "conduction_spin_splitting_coefficient_α_eV_Å": 0}, "structure": {"cell": {"a": 7.489, "b": 7.595, "c": 8.355, "alpha": 111.75, "beta": 100.22, "gamma": 89.91}, "sites": [["C", "2i", 0.002, 0.268, 0.1181], ["C", "2i", 0.0299, 0.7838, 0.7283], ["C", "2i", 0.1425, 0.297, 0.4084], ["C", "2i", 0.1469, 0.4361, 0.2024], ["C", "2i", 0.3057, 0.1743, 0.3911], ["C", "2i", 0.3269, 0.4128, 0.1361], ["C", "2i", 0.3834, 0.1209, 0.2244], ["C", "2i", 0.4622, 0.2961, 0.2046], ["H", "2i", 0.0569, 0.9356, 0.7627], ["H", "2i", 0.0489, 0.1499, 0.0172], ["H", "2i", 0.1213, 0.6896, 0.9455], ["H", "2i", 0.0909, 0.5657, 0.1935], ["H", "2i", 0.117, 0.3393, 0.5419], ["H", "2i", 0.1436, 0.7117, 0.6728], ["H", "2i", 0.2826, 0.0373, 0.1086], ["H", "2i", 0.3911, 0.5522, 0.164], ["H", "2i", 0.4146, 0.2436, 0.504], ["H", "2i", 0.4377, 0.7463, 0.8807], ["H", "2i", 0.4937, 0.0293, 0.2348], ["H", "2i", 0.4625, 0.6091, 0.6668], ["O", "2i", 0.1913, 0.4691, 0.3868], ["Br", "2i", 0.2397, 0.9383, 0.424], ["Br", "2i", 0.2741, 0.3035, 0.8739]], "relaxed_in": "r²SCAN+rVV10", "starting_structure": "a measured one from the Crystallography Open Database"}, "ground_state": {"method": "r²SCAN+rVV10", "program": "dft", "energy_above_hull_meV_per_atom": 128, "magnetic_order": "none"}, "notes_on_the_results": {"notes": ["Without the coupling, neither edge is a threefold level that lies clear of the other bands, so no split-off energy is given.", "The remaining notes are on the crystal's structure and ground state.", "Its volume ends 7% smaller than in the measured structure from which it began. The calculation leaves out thermal and zero-point expansion."]}, "run_times": {"this_property": ["r²SCAN single point, 2 runs (46 atoms): 4 s (3×3×3 k-mesh) and 9 s (100 k-points) on 16 vCPUs (AMD EPYC).", "r²SCAN single point with band energies, 3 runs (46 atoms, 3×3×3 k-mesh): from 8 s (bands at 15 k-points) to 14 s (bands at 78 k-points) on 16 vCPUs (AMD EPYC), summing to 31 s.", "r²SCAN+SOC single point with band energies (46 atoms, 3×3×3 k-mesh, with a search for the band edges over many further k-points): 22 s on 16 vCPUs (AMD EPYC).", "Together these used 18 vCPU-minutes."]}}